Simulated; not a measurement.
{"formula": "MnSnTe2", "space_group": "R-3m", "property": "magnetic moments under pressure", "method": {"name": "r²SCAN+rVV10, from cells of slightly less and more volume with the shape and atoms relaxed, at 0 K", "program": "dft", "known_error": "In our tests of r²SCAN on three strongly magnetic metals, the net moment's fall with pressure was within 12% of the measured one in two of them, but three times too small in YFe₂, and in 29 crystals whose d ln m/d ln V was 1 or more, another meta-GGA found no magnetic order in half, and typically differed by a factor of two in the rest."}, "notes": ["The values leave out spin–orbit coupling.", "The remaining notes are on the crystal's structure and ground state.", "r²SCAN+rVV10 can give a metal moments that are too large, or that the real one lacks, and can choose the wrong order."], "caution": "The crystal's structure or ground state is in some doubt; see the notes after the results.", "values": {"log_moment_slope_with_log_volume": 0.18, "hydrostatic_bulk_modulus_GPa": 50.5}, "structure": {"cell": {"a": 4.279, "c": 21.269}, "sites": [["Mn", "3a", 0, 0, 0], ["Sn", "3b", 0, 0, 0.5], ["Te", "6c", 0, 0, 0.2588]], "relaxed_in": "r²SCAN+rVV10", "starting_structure": "a calculated one from the Alexandria database"}, "ground_state": {"method": "r²SCAN+rVV10", "program": "dft", "energy_above_hull_meV_per_atom": 54, "magnetic_order": "antiferromagnetic"}, "notes_on_the_results": {"notes": ["With 2% less and more volume (steps of 0.02 in ln V), and the shape and atoms relaxed, in the same magnetic order, the pressure changes by +1.05 and −0.97 GPa, which is a bulk modulus of 50.5 GPa. Each 1% of volume changes a by 0.35% and c by 0.29%.", "The integral of the spin density's size, which is 1.21 μB per atom, changes by −0.37% when squeezed and by +0.35% when stretched, so d ln m/d ln V is 0.18.", "The remaining notes are on the crystal's structure and ground state.", "A non-collinear magnetic order, of which none was calculated, is likely to be lower."]}, "run_times": {"this_property": ["r²SCAN+rVV10 relaxation in a fixed cell, 5 runs (8 atoms, 432 k-points, spin-polarised): from 8 s to 13 s (both of those: 2 steps) on 16 vCPUs, summing to 54 s."]}}